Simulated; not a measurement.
{"formula": "Ni3Zn2Ga2", "space_group": "R-3m", "property": "orbital make-up of the electronic states", "method": {"name": "r²SCAN, with Löwdin's projections of the states", "program": "our DFT code", "known_error": "In our tests on 61 crystals, our DFT code and VASP agreed within 0.05 eV on a centre and 1 point on a share nine times in ten, but another choice of orbitals often changes a share by 10 to 60% of itself, and typically moves a centre by 0.1 eV, or by 0.3 for an early metal's d and 0.7 for a metal's p."}, "notes": ["Our DFT code projects the states on free atoms' orbitals, made orthogonal by Löwdin's method, and our own script averages over energy, so counts and shares are approximate.", "A shell's centre is the mean energy of the middle 80% of its filled states, over all its element's atoms, and its marks are the means around their 10% and 90% points. Its count includes its share of the bonds, so a formally empty shell has one too.", "In our tests against measurement (in arXiv:1505.05245 and arXiv:2007.11150), r²SCAN put the d states of Zn and Cd 1.6 to 3.2 eV too high.", "Energies are from the Fermi level, and states are counted down to −12 eV, or −17 for Zn 3d, Ga 4s and Ga 4p. A shell may have gaps between its marks, so its centre is a mean and needn't be a level. Weight in a distant band can pull a mark far out, and the centre too.", "Densities of states are of both spins, and are converged to about 5%, except beside narrow peaks and in dips. Those at the Fermi level are averaged over about 0.1 eV, so beside a steep edge they take in its tail.", "The rest of the states lies in shells that aren't named, such as most elements' outer s, or in no orbital, as between the atoms. Most metals' empty p shells aren't projected on, so their neighbours' counts and shares take in part of that weight."], "structure": {"cell": {"a": 4.012, "c": 19.304}, "sites": [["Ni", "3a", 0, 0, 0], ["Ni", "6c", 0, 0, 0.2603], ["Zn", "6c", 0, 0, 0.1324], ["Ga", "6c", 0, 0, 0.3873]], "relaxed_in": "r²SCAN", "starting_structure": "a calculated one from the Alexandria database"}, "values": {"filled_shells": {"Ni 3d": {"electrons_per_atom": 9.0, "centre_eV": -2.01, "lower_mark_eV": -3.6, "upper_mark_eV": -1.0}, "Zn 3d": {"electrons_per_atom": 10.0, "centre_eV": -7.27, "lower_mark_eV": -7.6, "upper_mark_eV": -6.7}, "Ga 4s": {"electrons_per_atom": 1.3, "centre_eV": -7.21, "lower_mark_eV": -10.1, "upper_mark_eV": -3.0}, "Ga 4p": {"electrons_per_atom": 2.7, "centre_eV": -4.02, "lower_mark_eV": -8.1, "upper_mark_eV": -0.9}}, "states_at_the_fermi_level_per_eV_per_atom": 0.28, "mean_states_per_eV_per_atom_in_ranges_from_the_fermi_level": {"−1.5 to 0 eV": 0.94, "−0.3 to 0 eV": 0.34, "0 to 0.3 eV": 0.27, "0 to 1.5 eV": 0.29}, "shares_at_the_fermi_level_percent": {"Ni 3d": 49, "Ga 4p": 26, "Ga 4s": 3, "Zn 3d": 1, "the rest": 20}, "states_at_the_fermi_level_per_eV_per_atom_of_its_element": {"Ni 3d": 0.32, "Zn 3d": 0.01, "Ga 4s": 0.034, "Ga 4p": 0.26}}, "ground_state": {"method": "r²SCAN", "program": "our DFT code", "energy_above_hull_meV_per_atom": 27, "magnetic_order": "none"}, "notes_on_the_results": {"notes": ["Within 1.5 eV of the Fermi level the density of states, per eV and atom and averaged over about 0.1 eV, is highest (2.49) at −1.35 eV. It stays above half of that from −2.08 to −1.12 eV, which reaches beyond those 1.5 eV. Within 1.5 eV of the Fermi level it is lowest (0.25) at +0.80 eV."]}, "run_times": {"this_property": ["Our DFT code, r²SCAN single point with density of states (7 atoms, 10×10×10 k-mesh, 19×19×19 k-mesh for the density of states): 21 s on 16 vCPUs (AMD EPYC)."]}}